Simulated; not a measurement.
{"series": "As in place of Al at the dislocations of AlP", "what_changes": "the dislocation", "about": "These values are gathered from the members' own records, and the series may have further members that aren't given here. A pair of members is compared in the methods that have both. The methods disagree on it if two put it in opposite orders, each by more than any stated margin, and it's otherwise too close to tell if one is within that margin. Signs are counted likewise. A percentage is null where the mean size is within the margin. Agreement between methods doesn't show that they're right.", "quantities": [{"quantity": "the binding energy at the best place found, with the Fermi level at mid-gap unless a note says otherwise, in eV (positive for attraction)", "methods_and_checks": ["Plane-wave PAW DFT, on periodic arrays of dislocations 1 to 4 nm apart. r²SCAN relaxed the structures, and the other methods are single points. This kind of calculation missed its small check against measurements. In Si, r²SCAN binds neutral O 44% and neutral B 90% more strongly than measured, and neutral Au 53% more weakly, though measurements average over sites. A weaker check of sites, mostly against images of nitride alloys, passed with 9 of 10: in eight cases in GaN, AlN and diamond (four from one experiment) r²SCAN puts the solute on the observed side of the core, as its size alone would, and in GaN it picks the dislocation that gathers more Al, but not the one that gathers more Mg. Binding energies in other hosts, and the charge levels, are unchecked."], "members": [{"member": "30° Shockley partial (Al core)", "note": "Its charge is +2 at the core and +1 in the perfect crystal. Its Fermi level is 55% of the way up the gap. In HSE06 the clean cell would itself take up charge at that Fermi level, so the neutral line isn't the true reference there. Its record lists other doubts.", "r²SCAN": 2.08, "HSE06": 2.2, "dielectric-dependent r²SCAN hybrid": 2.22}, {"member": "30° Shockley partial (P core)", "note": "Its charge is 0 at the core and +1 in the perfect crystal. In r²SCAN the clean cell would itself take up charge at that Fermi level, so the neutral line isn't the true reference there.", "r²SCAN": 0.78, "HSE06": 0.7, "dielectric-dependent r²SCAN hybrid": 0.74}], "agreement": {"margin": 0.03, "all methods": {"on_each_member's_sign": {"agree": 2, "disagree": 0}, "on_each_pair's_order": {"agree": 1, "disagree": 0}}, "HSE06 against r²SCAN": {"on_each_member's_sign": {"agree": 2, "disagree": 0}, "on_each_pair's_order": {"agree": 1, "disagree": 0}, "mean_difference": 0.02, "mean_absolute_difference_as_percent_of_the_mean_size": 7.0, "mean_absolute_difference_in_changes_between_members_as_percent_of_their_mean_size": 15.4}, "dielectric-dependent r²SCAN hybrid against r²SCAN": {"on_each_member's_sign": {"agree": 2, "disagree": 0}, "on_each_pair's_order": {"agree": 1, "disagree": 0}, "mean_difference": 0.05, "mean_absolute_difference_as_percent_of_the_mean_size": 6.3, "mean_absolute_difference_in_changes_between_members_as_percent_of_their_mean_size": 13.8}}}]}